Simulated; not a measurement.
{"formula": "Cu3Te2", "space_group": "P-42_1m", "property": "orbital make-up of the electronic states", "method": {"name": "r²SCAN, with Löwdin's projections of the states", "program": "our DFT code", "known_error": "In our tests on 61 crystals, our DFT code and VASP agreed within 0.05 eV on a centre and 1 point on a share nine times in ten, but another choice of orbitals often changes a share by 10 to 60% of itself, and typically moves a centre by 0.1 eV, or by 0.3 for an early metal's d and 0.7 for a metal's p."}, "notes": ["Our DFT code projects the states on free atoms' orbitals, made orthogonal by Löwdin's method, and our own script averages over energy, so counts and shares are approximate.", "A shell's centre is the mean energy of the middle 80% of its filled states, over all its element's atoms, and its marks are the means around their 10% and 90% points. Its count includes its share of the bonds, so a formally empty shell has one too.", "Energies are from the Fermi level, and states are counted down to −12 eV, or −17 for Te 5s and Te 5p. A shell may have gaps between its marks, so its centre is a mean and needn't be a level. Weight in a distant band can pull a mark far out, and the centre too.", "Densities of states are of both spins, and are converged to about 5%, except beside narrow peaks and in dips. Those at the Fermi level are averaged over about 0.1 eV, so beside a steep edge they take in its tail.", "The rest of the states lies in shells that aren't named, such as most elements' outer s, or in no orbital, as between the atoms. Most metals' empty p shells aren't projected on, so their neighbours' counts and shares take in part of that weight.", "These states are calculated without spin–orbit coupling, which would split Te 5p."], "values": {"filled_shells": {"Cu 3d": {"electrons_per_atom": 9.8, "centre_eV": -2.81, "lower_mark_eV": -4.1, "upper_mark_eV": -1.7}, "Te 5s": {"electrons_per_atom": 1.8, "centre_eV": -11.88, "lower_mark_eV": -12.6, "upper_mark_eV": -6.9}, "Te 5p": {"electrons_per_atom": 4.7, "centre_eV": -3.56, "lower_mark_eV": -5.9, "upper_mark_eV": -0.6}}, "states_at_the_fermi_level_per_eV_per_atom": 0.78, "mean_states_per_eV_per_atom_in_ranges_from_the_fermi_level": {"−1.5 to 0 eV": 0.6, "−0.3 to 0 eV": 0.68, "0 to 0.3 eV": 0.54, "0 to 1.5 eV": 0.14}, "shares_at_the_fermi_level_percent": {"Te 5p": 60, "Cu 3d": 34, "Te 5s": 1, "the rest": 5}, "states_at_the_fermi_level_per_eV_per_atom_of_its_element": {"Cu 3d": 0.45, "Te 5s": 0.014, "Te 5p": 1.17}}, "structure": {"cell": {"a": 6.559, "c": 4.749}, "sites": [["Cu", "2a", 0, 0, 0], ["Cu", "4e", 0.1424, 0.6424, 0.2188], ["Te", "4e", 0.2614, 0.7614, 0.7208]], "relaxed_in": "r²SCAN", "starting_structure": "a calculated one from the Alexandria database"}, "ground_state": {"method": "r²SCAN", "program": "our DFT code", "energy_above_hull_meV_per_atom": 12, "magnetic_order": "none"}, "notes_on_the_results": {"notes": ["Within 1.5 eV of the Fermi level the density of states, per eV and atom and averaged over about 0.1 eV, is highest (0.84) at the lower end of that range. Unaveraged, it is under 0.002, as in a gap or a very light band, from about +0.83 to +1.13 eV.", "The remaining notes are on the crystal's structure and ground state.", "An estimate puts this formula's other structure higher. It rests on a stored DFT result in our DFT code's r²SCAN+rVV10, shifted by a fit to the scale of our DFT code's r²SCAN. Only the shift depends on a structure that a learned potential relaxed."]}, "run_times": {"this_property": ["Our DFT code, r²SCAN single point with density of states (10 atoms, 288 k-points, 1,400-point k-mesh for the density of states): 41 s on 16 vCPUs (AMD EPYC)."]}}